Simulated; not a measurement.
{"formula": "RbWO(P2O7)", "space_group": "P2_1/c", "property": "orbital make-up of the electronic states", "method": {"name": "r²SCAN+U (U = 3 eV on W), with Löwdin's projections of the states", "program": "our DFT code", "known_error": "In our tests on eleven compounds of Cr to Ni, VASP's U, which acts on other orbitals than our DFT code's, gave the d states 1 to 9 points more of the valence edge, in one made the lowest empty state another band's, and moved the d states' centre up by up to 0.4 eV and the anion's p down by up to 0.6 in the five where those were compared, while another choice of orbitals often changes a share by 10 to 60% of itself."}, "notes": ["Our DFT code projects the states on free atoms' orbitals, made orthogonal by Löwdin's method, and our own script averages over energy, so counts and shares are approximate.", "A shell's centre is the mean energy of the middle 80% of its filled states, over all its element's atoms, and its marks are the means around their 10% and 90% points. Its count includes its share of the bonds, so a formally empty shell has one too.", "Energies are from the valence-band top, and states are counted down to −12 eV, or −17 for Rb 4p. A shell may have gaps between its marks, so its centre is a mean and needn't be a level. Weight in a distant band can pull a mark far out, and the centre too.", "The U lowers the filled states of the shell that it acts on and raises the empty ones, so these figures depend on its size.", "The shares of the highest filled and the lowest empty state are means over any states that are degenerate with them. Those within 0.3 eV can differ, since a flatter band nearby can outweigh that state.", "The rest of the states lies in shells that aren't named, such as most elements' outer s, or in no orbital, as between the atoms. Most metals' empty p shells aren't projected on, so their neighbours' counts and shares take in part of that weight.", "These states are calculated without spin–orbit coupling, which would split Rb 4p and W 5d.", "The remaining notes are on the crystal's structure and ground state.", "The gap in r²SCAN+U may be too narrow, but a U on Mo or W can also open a gap in a crystal that is really a metal.", "The magnetic orders were compared without spin–orbit coupling, which is strong on W, and can change which is lowest.", "r²SCAN+U can choose the wrong magnetic order, or give one to a crystal that really has none.", "A U can give moments to a compound with one d electron that really has none, as it does the metal SrVO₃, and VO₂, whose ions really pair."], "caution": "Some of these results are doubtful; see the notes after them.", "structure": {"cell": {"a": 5.105, "b": 11.981, "c": 12.77, "beta": 112.93}, "sites": [["Rb", "4e", 0.2041, 0.1229, 0.4646], ["W", "4e", 0.4142, 0.1059, 0.174], ["P", "4e", 0.1023, 0.7064, 0.8336], ["P", "4e", 0.1189, 0.0721, 0.8744], ["O", "4e", 0.0625, 0.2012, 0.1363], ["O", "4e", 0.0838, 0.1833, 0.8002], ["O", "4e", 0.1421, 0.6031, 0.9018], ["O", "4e", 0.1796, 0.5366, 0.639], ["O", "4e", 0.252, 0.5158, 0.3255], ["O", "4e", 0.2993, 0.1098, 0.9929], ["O", "4e", 0.3863, 0.7483, 0.3359], ["O", "4e", 0.4832, 0.6023, 0.1819]], "relaxed_in": "r²SCAN+U (U = 3 eV on W)", "starting_structure": "a calculated one from the Materials Project"}, "values": {"filled_shells": {"Rb 4p": {"electrons_per_atom": 6.0, "centre_eV": -9.67, "lower_mark_eV": -9.9, "upper_mark_eV": -9.3}, "W 5d": {"electrons_per_atom": 3.3, "centre_eV": -4.92, "lower_mark_eV": -8.6, "upper_mark_eV": -0.4}, "P 3p": {"electrons_per_atom": 1.1, "centre_eV": -7.02, "lower_mark_eV": -10.4, "upper_mark_eV": -3.6}, "O 2p": {"electrons_per_atom": 5.0, "centre_eV": -4.53, "lower_mark_eV": -8.5, "upper_mark_eV": -2.3}}, "shares_within_0.3_eV_of_the_valence_band_top_percent": {"W 5d": 52, "O 2p": 43, "P 3p": 1, "the rest": 4}, "shares_within_0.3_eV_of_the_conduction_band_bottom_percent": {"W 5d": 62, "O 2p": 30, "P 3p": 2, "the rest": 6}, "shares_of_the_highest_filled_state_percent": {"W 5d": 51, "O 2p": 45, "P 3p": 1, "the rest": 4}, "shares_of_the_lowest_empty_state_percent": {"W 5d": 62, "O 2p": 28, "P 3p": 4, "the rest": 6}, "other_spins_edge_below_the_valence_band_top_eV": 1.91, "other_spins_edge_above_the_conduction_band_bottom_eV": 0.44, "top_and_bottom_have_opposite_spins": false}, "ground_state": {"method": "r²SCAN+U", "program": "our DFT code", "energy_above_hull_meV_per_atom": 0, "magnetic_order": "ferromagnetic", "kind_of_order_is_decided_in_this_method": false}, "notes_on_the_results": {"notes": ["What a shell has below the lowest energy that is counted, as in the 2s bands of N, O and F, is left out, so its count can be short. That limit may run through a band here, so the marks and centres of P 3p may depend on it.", "The highest energy at which Rb 4p holds most of the states is −9.47 eV, with no empty range between that and the next filled states.", "The remaining notes are on the crystal's structure and ground state.", "The magnetic order is undecided, since the lowest states are too close to rank with confidence.", "The gap depends on the order: in r²SCAN+U and on the same k-points, another state, with opposed spins and no net moment, has a gap that is 0.27 eV wider.", "The electrons with a U may settle in several states, and this is the lowest that a search found in this cell."]}, "run_times": {"this_property": ["Our DFT code, r²SCAN+U single point with density of states (48 atoms, 45 k-points, 275-point k-mesh for the density of states, spin-polarised): 5.8 min on 16 vCPUs (AMD EPYC)."]}}